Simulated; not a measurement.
{"material": "amorphous MgAl₂O₄", "defect": "N in place of O", "method": "These results are calculated by density functional theory, in the hybrid HSE06 unless a key names another functional. The film is modelled by 6 periodic cells, with no surface, which were chosen from 8 for a low energy and a wide gap. First the learned potential PET-MAD-S 1.6 quenched them from the melt at about 60 K/ps, with springs to keep hot anions from pairing. r²SCAN then aged each by keeping whichever of over 100 local disturbances lowered it, and r²SCAN+rVV10 relaxed it to zero stress. Plain r²SCAN then relaxed its atoms once more. Each site is a random O atom of a cell. The film only relaxes about the defect, and isn't melted or annealed with it, so an impurity that was there during growth may be bonded otherwise. Our plane-wave PAW DFT code relaxed each charge at fixed volume and spin, first in r²SCAN (500 eV) from distorted starts and from the neighbouring charges' structures, and then in HSE06 (450 eV) from the best of those, at the k-point (¼, ¼, ¼), with Γ too for the band edges. Spin–orbit coupling and zero-point motion are left out. Charged cells have Kumagai and Oba's correction, and vertical levels that of Gake et al., both in our own code, with the film's dielectric constants from perturbation theory in r²SCAN, at Γ in one to three of its cells.", "known_error": "In our tests, mostly on vacancies, H and main-group guests in oxides and nitrides, a site's thermodynamic level in HSE06 moved by 0.05 eV in VASP at the same structures (root mean square), by 0.2 in a cell four times as large, and by 0.2 with 60% more starts, which moved a mean of six sites by 0.1. Most hardly moved, and a few by 1 eV or more. Those starts moved HSE06's vertical levels by 0.4 eV, and formation energies in both HSE06 and r²SCAN by 0.2, apart from two sites in Si₃N₄. Where we compared them, HSE06's gaps of such cells lay from about 1.5 eV under measured ones (SiO₂ and AlN) to about 1 over (Nb₂O₅), so whether a level near an edge is in a real film's gap isn't settled.", "check_against_measurements": "In HSE06, eleven vertical levels in amorphous oxides were 0.9 eV from measured absorption, photoemission and detrapping energies (root mean square), which misses our bar of 0.6, though an absorption also has the attraction that these leave out. The error in a change was 1.2 eV, against 2.1 for predicting none. HSE06's thermodynamic levels in two silicate glasses failed against redox potentials in melts: under 80% of pairs were in order, and changes were worse than predicting none. A melt compensates each charge and these cells don't, and the errors follow the defect's charge, by about 1 eV for each unit.", "definitions": "A level is the Fermi level at which two relaxed charges are equal in energy, whatever barrier lies between them. A vertical level keeps the atoms of its first charge, and has no attraction between electron and hole. Each method's edges are its own highest filled and lowest empty levels of the same cell with nothing added. They can be tail states, and they and the film's own traps can lie on the miscoordinated atoms that a fast quench leaves. U is the level at which a charge gains an electron less that at which it loses one. It is given only at sites where every carrier is on or beside the defect, so its mean needn't be the difference of the mean levels. A carrier counts as spread if under about half of it lies in a sphere of 15 atoms' volume. So small a cell can't hold a shallow, hydrogen-like state. A state with no unpaired electron is spin-restricted. Each method has its own state of each charge, which is the lowest that it found, except that one with a spread carrier has to be 0.7 eV lower to count, and one with a carrier trapped elsewhere 0.5 eV. Charges that weren't tried can be lower, as the film itself can trap further carriers. A bond is any contact within 0.45 Å of the covalent radii's sum that no third atom bridges at over 80°. Formation energies have the Fermi level at the method's own valence edge, and exchange atoms with N₂ molecules and O₂ molecules. They leave out what the glass itself gained, where undoing the defect shows a gain. An atom's spin or share is that in its Voronoi cell.", "charges_tried": ["+1", "0", "−1"], "site": "1 of 6", "place_angstrom": [9.02, 9.45, 6.33], "bonds_of_the_O_that_was_there_in_r2scan": "Al at 1.77, Al at 1.91, Al at 1.93, Mg at 2.06 Å", "the_host_cells_atoms_by_number_of_bonds_in_r2scan": {"Al": {"4": 15, "5": 14, "6": 1}, "Mg": {"4": 8, "5": 6, "6": 1}, "O": {"2": 1, "3": 34, "4": 25}}, "structure_before_relaxing_made_from_the_r2scan_host": {"lattice_angstrom": [[10.447, 0.019, -0.04], [0.021, 10.266, 0.181], [-0.04, 0.179, 10.483]], "positions_angstrom": {"Al1": [1.26, 9.81, 3.85], "Al2": [0.5, 5.47, 6.06], "Al3": [0.88, 9.59, 0.73], "Al4": [9.5, 1.02, 5.87], "Al5": [7.28, 7.59, 9.92], "Al6": [8.82, 6.41, 8.09], "Al7": [5.81, 3.59, 3.94], "Al8": [3.01, 1.25, 1.59], "Al9": [2.69, 9.31, 6.82], "Al10": [2.61, 4.46, 4.42], "Al11": [8.78, 2.96, 1.05], "Al12": [8.59, 1.31, 3.38], "Al13": [6.08, 1.05, 8.55], "Al14": [-0.02, 8.35, 6.32], "Al15": [10.11, 1.51, 8.99], "Al16": [6.67, 5.59, 6.21], "Al17": [2.53, 4.34, 1.5], "Al18": [4.44, 6.99, 9.82], "Al19": [10.18, 4.74, 2.85], "Al20": [4.85, 5.85, 2.76], "Al21": [2.59, 7.57, 1.63], "Al22": [6.97, 7.8, 2.28], "Al23": [10.04, 7.88, 3.13], "Al24": [8.16, 9.79, 7.99], "Al25": [4.93, 3.29, 6.98], "Al26": [8.31, 9.95, 0.69], "Al27": [6.52, 5.01, 0.51], "Al28": [3.02, 1.26, 8.93], "Al29": [1.56, 2.87, 6.96], "Al30": [5.95, 0.3, 2.87], "Mg31": [8.68, 3.75, 5.47], "Mg32": [3.55, 6.3, 6.71], "Mg33": [9.9, 6.55, 0.6], "Mg34": [7.75, 8.5, 5.01], "Mg35": [5.0, 9.57, 0.45], "Mg36": [0.29, 4.43, 9.39], "Mg37": [1.4, 7.34, 9.02], "Mg38": [5.56, 8.5, 7.25], "Mg39": [3.33, 4.59, 9.17], "Mg40": [4.09, 8.54, 4.29], "Mg41": [5.49, 2.54, 1.22], "Mg42": [0.75, 2.35, 4.04], "Mg43": [7.63, 3.83, 8.84], "Mg44": [6.4, 1.0, 5.35], "Mg45": [3.48, 1.31, 4.71], "O46": [8.1, 4.94, 7.19], "O47": [8.33, 7.61, 3.38], "O48": [6.29, 2.11, 3.04], "O49": [1.29, 7.9, 0.38], "O50": [3.16, 6.56, 8.63], "O51": [5.9, 4.55, 2.19], "O52": [6.51, 10.25, 7.29], "O53": [3.9, 7.97, 0.52], "O54": [0.26, 6.43, 2.46], "O55": [2.41, 2.96, 5.32], "O56": [3.41, 2.98, 7.92], "O57": [8.26, 8.09, 8.47], "O58": [1.31, 1.8, 8.44], "O59": [5.7, 8.05, 9.17], "O60": [10.15, 0.65, 4.17], "O61": [3.54, 2.92, 1.36], "O62": [8.13, 1.91, 5.16], "O63": [8.53, 8.11, 0.65], "O64": [0.98, 4.48, 7.48], "O65": [10.07, 4.85, 4.65], "O66": [2.24, 0.46, 0.18], "O67": [4.96, 10.26, 4.51], "O68": [8.47, 1.17, 1.51], "O69": [6.98, 4.56, 4.82], "O70": [6.47, 6.74, 0.97], "O71": [3.47, 0.06, 7.75], "O72": [7.61, 5.84, 9.54], "O73": [6.65, 9.45, 1.67], "O74": [9.95, 10.44, 10.28], "O75": [6.72, 7.32, 6.18], "O76": [9.4, 4.67, 1.2], "O77": [1.54, 4.07, 2.99], "O78": [4.29, 4.69, 4.03], "O79": [7.11, 3.31, 0.3], "O80": [9.12, 1.01, 7.67], "O81": [9.45, 2.94, 2.91], "O82": [1.84, 4.65, 10.42], "O83": [4.72, 1.17, 9.65], "O84": [0.08, 2.43, 6.05], "O85": [3.9, 8.13, 6.25], "O86": [7.34, 0.18, 9.45], "O87": [1.24, 8.59, 7.5], "O88": [9.44, 2.98, 9.72], "O89": [2.2, 10.16, 5.4], "O90": [4.61, 0.6, 1.73], "O91": [6.28, 2.67, 7.94], "O92": [7.46, 10.18, 4.02], "O93": [10.21, 6.29, 9.2], "O94": [5.47, 7.4, 3.31], "O95": [2.14, 5.79, 5.45], "O96": [2.59, 8.63, 3.02], "O97": [5.09, 2.52, 5.4], "O98": [3.23, 5.92, 1.98], "O99": [0.41, 8.31, 4.65], "O100": [2.06, 1.15, 3.04], "O101": [4.9, 5.28, 10.12], "O102": [0.18, 9.35, 2.34], "O103": [5.09, 5.05, 6.88], "O104": [9.89, 6.76, 6.63], "N105": [9.02, 9.45, 6.33]}}, "gap_in_hse06_ev": 5.34, "gap_in_r2scan_ev": 4.27, "levels": [{"charges": "+1/0", "above_valence_edge_in_hse06_ev": 1.66, "below_conduction_edge_in_hse06_ev": 3.68, "above_valence_edge_in_r2scan_ev": 0.52}, {"charges": "0/−1", "above_valence_edge_in_hse06_ev": 1.82, "below_conduction_edge_in_hse06_ev": 3.52, "above_valence_edge_in_r2scan_ev": 1.09}], "vertical_levels": [{"from_charge": "0", "to_charge": "−1", "above_valence_edge_in_hse06_ev": 3.46, "below_conduction_edge_in_hse06_ev": 1.88}, {"from_charge": "−1", "to_charge": "0", "above_valence_edge_in_hse06_ev": 0.42, "below_conduction_edge_in_hse06_ev": 4.92}], "u_by_charge_in_hse06_ev": {"0": 0.16}, "states_in_hse06": [{"charge": "+1", "unpaired_electrons": 0, "carriers": "on or beside the defect", "lowest_of_the_charges_tried_at_fermi_levels": "below 1.66 eV", "formation_energy_in_hse06_ev": 4.15, "formation_energy_in_r2scan_ev": 5.19, "correction_included_in_hse06_ev": 0.19, "bonds_of_the_added_N": "O at 1.54, Al at 1.79, Al at 1.83, Mg at 2.08 Å", "new_bonds_between_anions": ["O60–N105 at 1.54 Å"], "other_minima": [{"uncorrected_energy_over_this_in_hse06_ev": 1.13, "unpaired_electrons": 2, "carriers": "some trapped elsewhere in the film"}], "unpaired_electrons_tried_in_either_method": [0, 2], "starts": {"HSE06": 2, "r²SCAN": 14}, "largest_force_ev_per_angstrom": 0.036, "relaxed_positions_of_atoms_that_moved_over_0.15_angstrom": {"Al1": [1.42, 9.57, 3.65], "Al4": [9.4, 1.13, 6.09], "Al6": [8.98, 6.55, 7.93], "Al11": [8.6, 2.82, 0.81], "Al12": [8.4, 1.37, 3.5], "Al14": [0.37, 8.46, 6.07], "Al19": [10.17, 4.59, 2.89], "Al21": [2.72, 7.58, 1.48], "Al23": [10.07, 7.71, 2.98], "Al24": [8.04, 9.82, 8.36], "Al26": [8.29, 9.92, 0.84], "Mg31": [8.77, 3.72, 5.21], "Mg33": [9.57, 6.19, 0.53], "Mg34": [7.97, 8.54, 4.94], "Mg38": [5.78, 8.4, 7.18], "Mg41": [5.41, 2.64, 1.37], "Mg42": [0.79, 2.15, 4.12], "Mg43": [7.57, 3.97, 8.8], "Mg45": [3.49, 1.22, 5.15], "O46": [8.13, 5.11, 7.23], "O49": [1.43, 7.95, 0.3], "O53": [4.04, 7.98, 0.42], "O54": [0.12, 6.24, 2.25], "O59": [5.79, 7.9, 9.05], "O60": [9.94, 0.31, 4.28], "O62": [8.04, 1.91, 5.34], "O65": [10.08, 5.01, 4.64], "O71": [3.33, 0.55, 7.27], "O72": [7.72, 5.79, 9.79], "O75": [6.92, 7.36, 6.06], "O76": [9.3, 4.32, 1.33], "O79": [6.97, 3.23, 0.23], "O80": [9.14, 0.81, 7.78], "O81": [9.49, 2.85, 3.4], "O83": [4.59, 0.99, 9.51], "O85": [4.04, 8.15, 6.33], "O86": [7.25, 0.26, 9.63], "O87": [1.42, 8.56, 7.5], "O88": [9.33, 2.98, 9.6], "O89": [2.16, 9.89, 5.28], "O96": [2.77, 8.63, 2.86], "O99": [0.66, 8.01, 4.41], "O100": [1.89, 1.02, 2.94], "O104": [10.05, 6.96, 6.57], "N105": [9.53, 9.72, 5.66]}}, {"charge": "0", "unpaired_electrons": 1, "carriers": "on or beside the defect", "lowest_of_the_charges_tried_at_fermi_levels": "above 1.66 eV and below 1.82 eV", "formation_energy_in_hse06_ev": 5.81, "formation_energy_in_r2scan_ev": 5.71, "bonds_of_the_added_N": "Al at 1.82, Al at 1.89, Al at 2.05, Mg at 2.12 Å", "atoms_with_most_spin": [{"atom": "N105", "spin": 0.75}], "unpaired_electrons_tried_in_either_method": [1], "starts": {"HSE06": 1, "r²SCAN": 14}, "largest_force_ev_per_angstrom": 0.018}, {"charge": "−1", "unpaired_electrons": 0, "lowest_of_the_charges_tried_at_fermi_levels": "above 1.82 eV", "formation_energy_in_hse06_ev": 7.62, "formation_energy_in_r2scan_ev": 6.8, "correction_included_in_hse06_ev": 0.23, "bonds_of_the_added_N": "Al at 1.77, Al at 1.84, Al at 1.84, Mg at 2.04 Å", "unpaired_electrons_tried_in_either_method": [0], "starts": {"HSE06": 1, "r²SCAN": 7}, "largest_force_ev_per_angstrom": 0.035, "relaxed_positions_of_atoms_that_moved_over_0.15_angstrom": {"O76": [9.22, 4.73, 1.29], "O80": [8.96, 1.21, 7.72], "O87": [1.33, 8.46, 7.45]}}]}